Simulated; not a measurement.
{"formula": "CdSb", "space_group": "Pbca", "property": "the elastic constants, and the bulk, shear and Young's moduli, in HSE06+D3", "method": {"name": "small strains in HSE06, starting from the crystal as relaxed in HSE06+D3", "program": "dft", "run_in": "HSE06+D3", "as_run": ["The DFT code strained the relaxed crystal in HSE06+D3. Its stresses are corrected for a coarse k-mesh by runs of r²SCAN+rVV10."], "in_general": "The crystal is relaxed in HSE06, with D3 dispersion if its ground state is in HSE06+D3 or has layers, chains or molecules, and strained slightly along each independent direction, in its magnetic order. Each cell's atoms are relaxed on a coarse k-mesh, and r²SCAN's change of stress on a fine one corrects for that, except in magnetic, correlated or nearly gapless insulators. The moduli are Hill's means at 0 K. The DFT code relaxes the crystal and each strained cell's atoms, and gives the stresses. Our own scripts combine them and fit the constants."}, "notes": ["The DFT code strained the relaxed crystal in HSE06+D3. Its stresses are corrected for a coarse k-mesh by runs of r²SCAN+rVV10."], "values": {"bulk_modulus_in_HSE06+D3_in_GPa": 54, "shear_modulus_in_HSE06+D3_in_GPa": 24, "Young's_modulus_in_HSE06+D3_in_GPa": 62}, "structure": {"cell": {"a": 6.369, "b": 8.198, "c": 8.46}, "sites": [["Cd", "8c", 0.0469, 0.1226, 0.134], ["Sb", "8c", 0.1409, 0.5737, 0.896]], "relaxed_in": "HSE06+D3", "starting_structure": "a measured one from the Crystallography Open Database"}, "notes_on_the_results": {"notes": ["Elastic constants in GPa (atoms relaxed under strains of about 1%, x along a and y in the plane of a and b): C₁₁ = 82.9, C₁₂ = 40.1, C₁₃ = 32.9, C₂₂ = 96.9, C₂₃ = 41.0, C₃₃ = 84.9, C₄₄ = 15.2, C₅₅ = 30.1, C₆₆ = 26.4.", "A polycrystal, by Hill's mean: bulk modulus 54.4 GPa, shear modulus 23.7 GPa, Young's modulus 62.1 GPa, Poisson's ratio 0.31.", "Held at the hybrid's lattice and not its own, and with its atoms relaxed, r²SCAN+rVV10 gives a bulk modulus of 60.6 GPa and a shear modulus of 22.4 GPa."]}, "run_times": {"this_calculation": ["r²SCAN+rVV10 relaxation in a fixed cell for the elastic constants, 7 runs (16 atoms, 120 k-points): from 66 s (5 steps) to 4.5 min (6 steps) on 16 vCPUs, summing to 15 min.", "HSE06+D3 relaxation in a fixed cell for the elastic constants, 6 runs (16 atoms, 8 k-points): from 5.3 min (5 steps) to 12 min (7 steps) on 16 vCPUs (AMD EPYC), summing to 46 min.", "r²SCAN+rVV10 single point for the elastic constants, 6 runs (16 atoms, 8 k-points): 18 to 23 s each on 4 vCPUs, summing to 2.1 min.", "r²SCAN+rVV10 single point for the elastic constants, 6 runs (16 atoms, 120 k-points): 13 to 33 s each on 16 vCPUs, summing to 2.3 min.", "Together these used 17 vCPU-hours."]}}